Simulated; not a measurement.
{"property": "capture of carriers at a defect's level", "host": "α-quartz SiO₂", "formula": "SiO2", "space_group": "P3_221", "defect": "Al on a site of Si next to Sn on a site of Si", "symbol": "Al_Si–Sn_Si", "level": "(+1/0)", "series": ["Capture at the levels of Al_Si–Sn_Si in α-quartz SiO₂", "Capture at the (+1/0) level of Al_Si in α-quartz SiO₂, alone and with a neighbouring defect", "Capture at the (+1/0) level of Sn_Si in α-quartz SiO₂, alone and with a neighbouring defect"], "method": "Every value is calculated by DFT, and not measured, in our plane-wave PAW DFT code. Each is under its method's name: the screened hybrid HSE06; DD-r²SCAN, which is r²SCAN with a share of 1/ε∞ = 0.417 of unscreened exact exchange; the middle-range hybrid HISS; or plain r²SCAN, whose gap is too narrow. The cell has 144 sites, on r²SCAN's lattice, with one mean-value k-point and smooth cutoffs centred on 510 eV (HSE06 and HISS) and 540 eV (DD-r²SCAN and r²SCAN). Each charge's start came from a search of many sites, shapes and spins in r²SCAN and HSE06, on an earlier build. HSE06 relaxed those starts. To find two states that a downhill path joins, one charge's structure is then given the other charge and relaxed. Each method relaxed both states at those spins, and followed each along the line through the minima, with closed shells kept unpolarised. Lower electronic states were searched for at both minima's structures, and not at the other points. The points take a looser SCF tolerance than the default, which moved a test's energy by under 0.2 meV. Where the carrier leaves its orbital on the defect, the difference of the two curves is extended as a straight line. Levels have Kumagai and Oba's correction (Phys. Rev. B 89, 195205), and count from that method's own band edges. The ions beyond the cell are added, as a second vibration that a point charge displaces, to the relaxation energies, Huang–Rhys factors, light, barriers and cross-sections. Cross-sections follow Alkauskas, Yan and Van de Walle (Phys. Rev. B 90, 075202), on each method's anharmonic curves. All take HSE06's electron–phonon coupling with the bands within 26 meV of the edge, uncorrected for the cell's charge, and a point charge's Sommerfeld factor at HSE06's harmonic mean mass. That analysis is by our own code. There is no spin–orbit coupling, dispersion term, vibrational entropy or narrowing of the gap by vibrations.", "lab_check": {"result": "This kind missed most of the marks that were set before it was compared with measurements. Only its levels passed. The figures are HSE06's, mostly for Si, Ge and GaN, and no gate oxide or silicon nitride was checked.", "levels": "Passed in HSE06 and DD-r²SCAN, and missed in the other two. 55 of 57 were found, and missed by 0.13 eV on average (10% of the gap), and by up to 0.67. DD-r²SCAN's missed by 0.13, HISS's by 0.18 and r²SCAN's by 0.28. Differences within a host missed by 0.14 eV, which is 90% of their mean size, though those over 0.2 eV had the right sign in 93% of pairs. The only three in oxides (Ga₂O₃ and ZnO) were all about 0.4 eV too shallow (34 to 71% of their depth). HSE06's gaps of GaN and AlN are 8% too narrow, and the other hybrids' 5 to 16% too wide. Oxides' gaps may be further off.", "relaxation_energies": "Missed. 20 were too large by 0.17 eV on average (53% of the measured mean), as an offset and not a factor, and the other hybrids' were larger still. In GaN about 0.07 eV of that comes from how the measured ones are defined. Changes within a host were good to 28%, and those over 0.1 eV had the right sign in 96% of pairs. Ten phonon energies were 37% too low, largely as they leave out the ions beyond the cell.", "light": "Missed. All 16 energies were too low, by 0.45 eV on average (17%; DD-r²SCAN's missed by 12% and HISS's by 11%) and by up to 1.3 in ZnO, though changes over 0.2 eV within a host all had the right sign. Ten widths in GaN were within 11% on average, but their order was unreliable.", "cross_sections": "Missed badly. 30 of 44 got a value. The 16 that release under three times their relaxation energy were off by a median factor of 10, and by up to 10⁵. The other 14 were off by a median factor of about 6,000, and by up to 10¹⁰ or more, nearly all too low, as were all 7 at attractive centres.", "barriers": "Missed. The cross-sections' own had a value for only 11, which missed by 0.02 eV on average, or as much as their size. Of the 16 classical barriers on the curves, 8 were under 0.1 eV, and the rest were 0.12 to 2.3 eV. So a high barrier or a small cross-section here doesn't show that the real capture is slow."}, "known_error": "A random sample, of 69 levels of 25 defects, was repeated in HSE06 in a cell about twice as large, at one k-point. In gaps over 2 eV the levels moved by 0.3% of the gap on average, the relaxation energies by 1.5% of their mean and the barriers by 5% of theirs. In narrower gaps those were 1.3%, 7% and 27%, the last mostly in a few cases. Cross-sections typically moved under twofold, but at worst by over 10⁵ (in Ge). By the later, fuller set of those repeats, about one in nine distances between the minima, and one in seven Huang–Rhys factors, moved by 10% or more. Searching 26 crossings in all coordinates changed their barriers by about 20% of their mean, and lowered 5 by over 0.1 eV. In a small cell, VASP's HSE06 repeated 172 sums of the two relaxation energies to 0.3% of their mean in the wider gaps, and to 0.5% in the narrower. In one more it ended in another electronic state, and was 55% higher. A barrier that rests on an extended curve is rough. Searching 61 defects again, with three times the random moves, found a lower state at 7 of their 183 stable charges (4%).", "definitions": "Q is the mass-weighted distance along the straight line from the higher charge's minimum (x = 0) to the lower's (x = 1). A charge's relaxation energy is its energy at the other's structure above its own minimum. Its phonon energy is from the cell's curvature along Q about that minimum, and its Huang–Rhys factor counts the phonons in its relaxation. A barrier on the curves is the least classical energy at which the two states meet, with the carrier at its band's edge. Tunnelling or a crossing off the line can make a real activation energy far lower, and a repulsive centre's field adds to it. Marcus's is (released − λ)²/4λ, for the mean relaxation energy λ, where the two are within twofold. A capture is inverted if it releases more than the final charge's relaxation energy. Light's energies are vertical ones, between the level and that band's edge. They're given where they lie in the gap and both charges keep the carrier on the defect, and don't show that it glows. A width is at half height, for a Gaussian. It takes one vibration along the line for all those in the cell, and so is narrower than they would give wherever soft and stiff ones both take part. A cross-section is for direct capture by many phonons alone, into one final structure, and is the coefficient over √(3kT/m), with the density-of-states mass. It leaves out capture through excited or hydrogen-like states, other vibrations, Auger capture and light, so a real one can be far larger. The carrier is taken to be in its band, though many oxides trap holes by themselves. A host's atom between the sites, with an empty site beside it, has sometimes just swung aside by about 1 Å, with its bonds whole. A small v is a vacancy.", "notes_with_values_in_HSE06_unless_they_name_another_method": ["Some of these results are doubtful; see the notes after them."], "band_gap_eV": {"HSE06": 7.82, "DD-r²SCAN": 10.58, "HISS": 8.97, "r²SCAN": 6.61}, "level_above_valence_band_eV": {"HSE06": 0.17, "DD-r²SCAN": 1.88, "HISS": 0.75, "r²SCAN": -0.2}, "distance_between_the_minima_u½Å": {"HSE06": 4.25, "DD-r²SCAN": 3.42, "HISS": 3.41, "r²SCAN": 1.96}, "longest_move_of_an_atom_Å": {"HSE06": 0.24, "DD-r²SCAN": 0.22, "HISS": 0.22, "r²SCAN": 0.16}, "part_of_each_relaxation_energy_from_ions_beyond_the_cell_eV": 0.33, "states": [{"charge": 1, "net_spin_μB": 2, "structure_in_HSE06": "One Al lies on a 4-fold site of Si, with 4 O at 1.67 to 1.81 Å. One Sn lies 0.39 Å from a 4-fold site of Si, with 4 O at 1.87 to 2.05 Å. Those two atoms are 3.50 Å apart.", "relaxation_is_a_rough_one_from_an_extended_curve_in": "HSE06, HISS and r²SCAN", "relaxation_energy_eV": {"HSE06": 0.96, "DD-r²SCAN": 1.51, "HISS": 1.35, "r²SCAN": 0.39}, "phonon_energy_meV": {"HSE06": 18, "DD-r²SCAN": 29, "HISS": 28, "r²SCAN": 14}, "Huang_Rhys_factor": {"HSE06": 37.0, "DD-r²SCAN": 44.0, "HISS": 39.0, "r²SCAN": 7.1}}, {"charge": 0, "net_spin_μB": 1, "structure_in_HSE06": "One Al lies on a 4-fold site of Si, with 4 O at 1.68 to 1.79 Å. One Sn lies on a 4-fold site of Si, with 4 O at 1.89 to 1.98 Å. Those two atoms are 3.37 Å apart.", "relaxation_energy_eV": {"HSE06": 1.33, "DD-r²SCAN": 1.81, "HISS": 1.75, "r²SCAN": 0.44}, "phonon_energy_meV": {"HSE06": 24, "DD-r²SCAN": 35, "HISS": 35, "r²SCAN": 16}, "Huang_Rhys_factor": {"HSE06": 45.0, "DD-r²SCAN": 44.0, "HISS": 44.0, "r²SCAN": 9.7}}], "electron_capture": {"reaction": "Al_Si–Sn_Si(+1) + e⁻ → Al_Si–Sn_Si(0)", "centre": "attractive", "energy_released_eV": {"HSE06": 7.65, "DD-r²SCAN": 8.7, "HISS": 8.22, "r²SCAN": 6.81}, "barrier_rests_on_an_extended_curve_in": "HSE06, DD-r²SCAN, HISS and r²SCAN", "barrier_on_the_curves_eV": {"HSE06": "over 2.5", "DD-r²SCAN": "over 2.5", "HISS": "over 2.5", "r²SCAN": "over 2.5"}, "Marcus's_barrier_eV": {"HSE06": "over 2.5", "DD-r²SCAN": "over 2.5", "HISS": "over 2.5", "r²SCAN": "over 2.5"}, "emitted_light_eV": {"HSE06": 6.32, "DD-r²SCAN": 6.89, "HISS": 6.47, "r²SCAN": 6.37}, "its_width_at_0_K_eV": {"HSE06": 0.58, "DD-r²SCAN": 0.69, "HISS": 0.69, "r²SCAN": 0.49}, "absorbed_light_that_frees_the_carrier_eV": {"DD-r²SCAN": 10.21}, "doubts_on_the_cross_section": "In HSE06 the capture releases over three times its relaxation energy, where one vibration gives far too little, and other routes usually take over. An attractive centre often captures much faster through its hydrogen-like states.", "direct_multiphonon_cross_section_at_300_K_cm²": {"HSE06": "under 1e-24", "DD-r²SCAN": "under 1e-24", "HISS": "under 1e-24", "r²SCAN": "under 1e-24"}, "in_HSE06": {"coupling_eV_per_u½Å": 0.029, "coupling_taken_at": "Al_Si–Sn_Si(+1)", "Sommerfeld_factor_at_300_K": 25.0}}, "hole_capture": {"reaction": "Al_Si–Sn_Si(0) + h⁺ → Al_Si–Sn_Si(+1)", "centre": "neutral", "energy_released_eV": {"HSE06": 0.17, "DD-r²SCAN": 1.88, "HISS": 0.75, "r²SCAN": -0.2}, "barrier_rests_on_an_extended_curve_in": "HSE06, DD-r²SCAN and HISS", "barrier_on_the_curves_eV": {"DD-r²SCAN": 0.04, "HISS": 0.09}, "Marcus's_barrier_eV": {"HSE06": 0.21, "DD-r²SCAN": 0.01, "HISS": 0.1, "r²SCAN": 0.23}, "emitted_light_eV": {"DD-r²SCAN": 0.37}, "absorbed_light_that_frees_the_carrier_eV": {"HSE06": 1.5, "DD-r²SCAN": 3.69, "HISS": 2.5, "r²SCAN": 0.24}, "direct_multiphonon_cross_section_at_300_K_cm²": {"HSE06": 1.1e-17, "DD-r²SCAN": 1.9e-15, "HISS": 2.8e-16, "r²SCAN": 1.3e-19}, "its_range_among_the_hybrids_in_decades": 2.2, "in_HSE06": {"coupling_eV_per_u½Å": 0.0091, "coupling_taken_at": "Al_Si–Sn_Si(+1)", "Sommerfeld_factor_at_300_K": 1.0, "coefficient_at_300_K_cm³_per_s": 6.1e-11, "cross_section_cm²": {"150 K": 5.1e-19, "450 K": 3.8e-17}, "its_activation_energy_near_300_K_eV": 0.09}}, "agreement_between_methods": {"the_level_lies": {"in the gap's lower half": "HSE06, DD-r²SCAN and HISS", "outside the gap": "r²SCAN"}, "the_lower_barrier_on_the_curves_is": {"the hole's": "HSE06, DD-r²SCAN, HISS and r²SCAN"}, "the_electron's_capture_is": {"inverted": "HSE06, DD-r²SCAN, HISS and r²SCAN"}, "the_hole's_capture_is": {"not inverted": "HSE06, HISS and r²SCAN", "inverted": "DD-r²SCAN"}, "range_of_λ_among_the_hybrids_as_percent_of_its_mean": 35}, "atoms_in_HSE06": {"orbital_that_takes_the_carrier": "By Löwdin's projections at x = 0.5 and one k-point, which can make like atoms differ, it has 47% on O3 (mostly p), 11% on O2 (mostly p), 10% on O9 (mostly p) and 7% on O10 (mostly p), and 8% on the half of the atoms that is furthest from the defect.", "bonds_and_near_distances_that_change_most_Å_from_+1_to_0": ["O1–O4 2.75 → 2.40", "O3–Al1 1.798 → 1.679", "Si1–O3 1.682 → 1.581", "O4–Sn1 2.051 → 1.980", "O1–Al1 1.670 → 1.723", "O9–Si2 1.635 → 1.601", "Si1–O8 1.585 → 1.618"], "columns": "atom | place at x = 0, in Å from the defect's middle | move to x = 1, in Å | moments at x = 0 and 1, in μB | Bader charges likewise", "nearest_atoms": ["Al1 | 0.90 1.10 -1.02 | 0.21 0.04 0.05 | 0.03 0.01 | 2.58 2.58", "Sn1 | -0.90 -1.10 1.02 | 0.13 0.12 -0.17 | 0.02 0.02 | 2.59 2.60", "O1 | -0.15 1.47 -2.27 | -0.01 -0.09 0.15 | 0.09 0.29 | -1.62 -1.45", "O2 | 1.12 2.08 0.31 | -0.15 0.06 0.08 | 0.10 0.00 | -1.61 -1.68", "O3 | 2.53 0.73 -1.68 | 0.12 0.16 0.09 | 0.68 0.01 | -1.07 -1.68", "O4 | 0.39 -0.55 -0.47 | -0.01 0.09 -0.20 | 0.83 0.63 | -0.83 -0.96", "O5 | -1.98 -2.35 0.14 | 0.07 0.00 0.06 | 0.01 0.00 | -1.45 -1.47", "O6 | -1.82 0.47 1.50 | -0.01 -0.02 0.00 | 0.00 0.00 | -1.45 -1.47", "O7 | 0.50 -1.56 2.21 | 0.00 0.02 -0.06 | 0.02 0.02 | -1.43 -1.46", "Si1 | 3.52 1.39 -2.87 | 0.01 -0.03 0.05 | 0.02 0.00 | 3.34 3.34", "O8 | 2.88 2.73 -3.42 | 0.09 0.01 -0.04 | 0.00 0.00 | -1.67 -1.68", "O9 | 3.49 0.21 -3.95 | 0.03 0.03 -0.04 | 0.08 0.00 | -1.61 -1.68", "O10 | 4.88 1.62 -2.09 | 0.15 -0.04 -0.16 | 0.06 0.00 | -1.63 -1.67", "Si2 | 4.38 -0.99 -4.60 | -0.01 0.03 0.00 | 0.00 0.00 | 3.35 3.35"]}, "curves_in_HSE06": {"columns": "x | Q in u½Å | the cell's energy in eV above its own minimum, of Al_Si–Sn_Si(+1) | of Al_Si–Sn_Si(0). Brackets mark a point that the curve leaves out, as one charge's electrons are changing their state there or before it, and a dash one that wasn't obtained.", "points": ["-1.63 | -6.91 | 2.612 | –", "-1.23 | -5.22 | 1.415 | –", "-0.84 | -3.57 | 0.623 | –", "-0.48 | -2.03 | 0.188 | (1.849)", "0.00 | 0.00 | 0.000 | 1.000", "0.25 | 1.06 | 0.040 | 0.590", "0.50 | 2.12 | 0.141 | 0.274", "0.75 | 3.19 | (0.265) | 0.072", "1.00 | 4.25 | (0.387) | 0.000", "1.35 | 5.75 | (0.619) | 0.163", "1.67 | 7.09 | – | 0.624", "1.98 | 8.41 | – | 1.421", "2.29 | 9.74 | – | 2.619"]}, "host_crystal": {"primitive_cell_Å": ["4.9192 0.0000 0.0000", "-2.4596 4.2602 0.0000", "0.0000 0.0000 5.4160"], "supercell_matrix": [[-2, 1, 0], [-2, -3, 0], [2, 1, 2]], "nearest_image_Å": 13, "means_over_directions_in_r²SCAN": {"optical_permittivity": 2.4, "static_permittivity": 4.5, "mean_longitudinal_optical_phonon_meV": 124}, "masses_of_one_band_and_valley_in_HSE06": {"electron": {"density_of_states": 0.49, "harmonic_mean": 0.49}, "hole": {"density_of_states": 4.2, "harmonic_mean": 3.0}}}, "notes_on_the_results": {"notes_with_values_in_HSE06_unless_they_name_another_method": ["This Al_Si–Sn_Si(0) lies 0.03 eV above the lowest that was found at that charge. The level between the two charges' lowest states is at 0.14 eV from the valence band's edge.", "In r²SCAN the level lies outside the gap, so one of the two charges would give up its carrier to a band.", "In r²SCAN part of the carrier's orbital lies far from the defect's middle, so its values may depend on the cell's size.", "A level that involves a strongly relaxed state can depend on the cell. "]}, "run_times": ["HSE06 relaxation and search for lower electronic states in our DFT code, 3 runs (144 atoms): 29 to 31 s each on one H100.", "HSE06 in our DFT code: both charges' relaxations, the points of both curves, and the searches for lower electronic states (144 atoms): 168 s on one H100.", "HSE06 relaxation of the perfect supercell, and band edges in the primitive cell, in our DFT code (144 atoms): 15 s on one H200.", "HSE06 electron–phonon couplings with the band edges in our DFT code (144 atoms): 87 s on one H100.", "DD-r²SCAN in our DFT code: both charges' relaxations, the points of both curves, and the searches for lower electronic states (144 atoms): 280 s on one H100.", "DD-r²SCAN relaxation of the perfect supercell, and band edges in the primitive cell, in our DFT code (144 atoms): 14 s on one H200.", "HISS in our DFT code: both charges' relaxations, the points of both curves, and the searches for lower electronic states (144 atoms): 250 s on one H100.", "HISS relaxation of the perfect supercell, and band edges in the primitive cell, in our DFT code (144 atoms): 24 s on one H200.", "r²SCAN in our DFT code: both charges' relaxations, the points of both curves, and the searches for lower electronic states (144 atoms): 755 s on 32 vCPUs (Intel Xeon 6975P-C).", "r²SCAN relaxation of the perfect supercell, and band edges in the primitive cell, in our DFT code (144 atoms): 10 s on 32 vCPUs (AMD EPYC)."]}